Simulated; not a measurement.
{"material": "amorphous SiO₂/largely crystalline HfO₂ with an oxide layer of 75% Gd and 25% Mg", "family": "dipole layers between amorphous silica and largely crystalline hafnia", "design": {"dopant": "Gd", "codopant": "Mg", "share": 25}, "added_cations_1e14_per_cm2": {"Gd": 5.44, "Mg": 1.81}, "method": "Learned potentials made this structure. NEP89 quenched the two films, and PET-MAD relaxed them, and then, with every mass set to 25 u, melted the middle of the stack at 5000 K, held it at 3200 K for 4.5 ps, cooled it to 1400 K in 9 ps and then to 100 K, and relaxed it. r²SCAN in VASP at 420 eV (PAW, Γ point, dipole correction) then relaxed it for up to 12 steps, towards 0.12 eV/Å. Atoms tagged 0 stayed where the potentials put them, and those tagged 2 moved as one body. A threshold shift is the vacuum step of a blank, which is the same stack with a layer of HfO₂, less this stack's. The learned potential is poor for open 4f shells, so it melted Y in place of Gd, and only the DFT relaxation tells the two apart. There Gd is trivalent, with its 4f electrons held in the core, so their levels are left out of the gap. Our DFT code has no PAW file of Eu, Gd or Yb with 4f in the core, so VASP calculated these cells. The undoped ones are our DFT code's.", "check_against_measurements": "This method missed its check: for six elements, differences between mean shifts were 0.32 V off, where 0.25 was allowed and predicting no change gives 0.44. That supports a large change's direction, and not its size. The other quantities are unchecked. Measured with Gd alone, in other stacks: about −0.35 V from a cap of unknown dose, though +0.11 V without the gate's silicon overlayer (Caraveo-Frescas et al., Applied Physics Letters, 2012).", "limits": "There is no silicon channel, gate metal or fixed charge, and the layer was put at the interface by hand. The potentials have no explicit long-range electrostatics. PET-MAD's energies favour large dipoles more than r²SCAN's do, so it probably exaggerates differences between layers. The slab's free faces can set its gap. The melt's height is fixed by an assumed volume for each oxide, which the added thickness mostly repeats.", "note": "This is one small glass. Its step scatters from glass to glass by 0.6 to 1.2 V, depending on the layer, so only the mean of many is a prediction. A state's shares are of its weight inside VASP's PAW spheres, and another division would give other shares.", "zero_of_the_shifts": "The blank only adds HfO₂ to HfO₂, which should shift nothing, yet its vacuum step lies 0.26 ± 0.05 V from that of the stack with no layer, for an unknown cause. So the zero of these shifts is unsure by about that much, and those from the blank were mostly more negative than the measured ones.", "threshold_shift_of_all_cells_V": {"mean": -0.456, "standard_error": 0.075, "cells": 126, "mean_from_the_stack_with_no_layer": -0.186}, "r2SCAN": {"vacuum_step_hafnia_less_silica_eV": -1.691, "slab_gap_eV": 4.016, "highest_filled_state_shares": {"O": 0.93, "Si": 0.01, "Hf": 0.01, "Mg": 0.0, "Gd": 0.06}, "lowest_empty_state_shares": {"O": 0.17, "Si": 0.0, "Hf": 0.82, "Mg": 0.0, "Gd": 0.01}, "threshold_shift_V": 0.099, "largest_force_left_eV_per_angstrom": 0.081, "dopants": {"Gd": {"effective_coordination_number": 5.4, "oxygen_bond_angstrom": 2.298, "share_of_its_oxygens_on_Si": 0.52, "share_of_its_oxygens_on_Hf": 0.52}, "Mg": {"effective_coordination_number": 4.16, "oxygen_bond_angstrom": 2.016, "share_of_its_oxygens_on_Si": 0.22, "share_of_its_oxygens_on_Hf": 0.78}}, "Si_O_Si_bridges": 42, "oxygens_on_one_Si": 12, "O_O_bonds": 0}, "structure_from_the_learned_potentials": {"cell_angstrom": [10.5, 10.5, 29.0], "elements": "O O O Si O Si O Si O O O Si Si O Si O Si O O Si O O O Si Si O O O Si Si O Si O Si O Si O Si O Si O O Si O Si O O O O Si O O O O O O O O O O Si O Si O Si O O O O O Si O O O O O Hf O Hf Hf Hf Hf O O O O Hf O O Hf O O Hf O O Hf O O Hf O O O Hf O O O O Hf O Hf Hf O O O Hf O Hf O Hf O Hf O O Hf O O O O O O O O O O Hf Hf O Hf O Hf O O Hf O O Mg O O O Mg O Gd O O O Gd Gd Gd O Gd O Gd O", "tags": "0001011001011100000101101101110001101010100110110100101011000011010100011111211122112121222222122211211121212212221112121112222121121121221221121111111111111111111", "positions_angstrom": [[5.747, 2.725, 7.652], [1.735, 3.892, 5.683], [0.318, 4.396, 7.83], [6.248, 3.088, 9.142], [6.294, 5.914, 7.512], [4.992, 3.904, 11.686], [1.344, 3.692, 10.242], [0.259, 4.372, 6.202], [9.318, 0.576, 5.422], [9.158, 4.949, 12.73], [5.131, 6.697, 5.416], [9.54, 8.615, 11.054], [0.702, 4.888, 9.339], [3.372, 3.906, 11.773], [8.843, 1.992, 6.082], [10.344, 5.91, 5.799], [7.461, 5.685, 8.614], [9.013, 8.357, 6.062], [1.593, 8.544, 7.786], [6.794, 7.99, 10.587], [6.5, 4.325, 5.461], [5.608, 8.765, 9.783], [9.929, 9.882, 11.981], [5.953, 2.95, 6.063], [1.582, 7.85, 9.252], [6.448, 7.817, 12.158], [3.918, 0.04, 8.648], [9.92, 5.393, 10.206], [10.055, 5.877, 11.774], [4.243, 8.949, 8.983], [9.634, 3.344, 5.592], [9.035, 6.769, 6.264], [1.346, 0.962, 8.454], [1.912, 3.09, 11.689], [7.74, 4.011, 14.698], [6.416, 5.857, 5.883], [0.309, 8.36, 10.076], [2.049, 9.017, 6.303], [6.41, 1.665, 9.892], [10.226, 0.905, 8.485], [7.056, 6.502, 9.951], [4.352, 7.884, 7.755], [3.193, 3.701, 6.411], [1.664, 6.235, 9.161], [6.794, 3.582, 15.922], [0.735, 9.336, 5.446], [2.954, 8.514, 9.971], [5.305, 5.164, 12.64], [9.304, 1.963, 7.651], [6.205, 1.181, 11.455], [8.743, 6.346, 7.836], [9.842, 10.011, 7.758], [1.062, 6.244, 12.13], [4.4, 3.028, 5.498], [8.141, 8.864, 10.272], [3.531, 5.275, 6.892], [5.266, 3.992, 10.077], [2.197, 1.513, 11.642], [7.236, 1.981, 5.747], [2.794, 10.474, 6.411], [9.833, 9.723, 6.158], [7.792, 6.409, 5.308], [9.29, 0.862, 11.581], [7.683, 0.709, 11.89], [3.943, 6.858, 6.519], [9.673, 0.999, 9.993], [7.516, 4.09, 8.931], [9.225, 7.294, 11.935], [2.828, 7.73, 5.705], [3.059, 2.506, 7.534], [2.815, 0.906, 7.763], [5.119, 0.021, 11.796], [5.812, 8.21, 20.067], [3.73, 8.125, 17.035], [4.248, 10.155, 18.68], [0.75, 8.588, 15.303], [0.497, 5.645, 23.261], [3.123, 4.581, 17.093], [4.498, 6.224, 16.522], [0.67, 6.989, 19.527], [2.248, 8.309, 22.157], [7.496, 5.646, 23.261], [8.824, 9.434, 16.716], [9.289, 7.826, 19.927], [7.497, 6.898, 21.678], [4.421, 6.108, 18.672], [9.246, 8.309, 22.16], [5.617, 7.395, 14.991], [7.494, 4.174, 21.874], [5.743, 3.058, 22.164], [0.495, 9.424, 21.874], [9.245, 4.498, 23.689], [7.498, 0.393, 23.267], [7.494, 1.647, 21.686], [6.716, 1.288, 18.815], [0.496, 0.392, 23.268], [5.751, 9.746, 23.689], [2.246, 4.496, 23.691], [0.232, 10.34, 16.453], [1.767, 5.343, 19.26], [7.499, 9.427, 21.87], [2.249, 10.448, 16.249], [7.456, 7.102, 19.513], [9.255, 2.822, 20.016], [5.741, 1.69, 23.64], [6.652, 7.349, 17.681], [2.244, 6.938, 23.629], [1.135, 4.898, 17.124], [5.746, 6.941, 23.631], [3.995, 5.645, 23.26], [7.471, 3.286, 19.247], [3.993, 4.172, 21.871], [9.244, 9.744, 23.692], [9.248, 1.688, 23.64], [2.737, 8.584, 15.198], [6.209, 10.024, 16.116], [4.067, 8.173, 19.045], [2.243, 1.686, 23.642], [7.202, 8.28, 16.086], [5.743, 4.5, 23.686], [4.858, 1.299, 19.533], [5.522, 3.341, 20.015], [0.49, 3.218, 17.825], [2.244, 3.055, 22.166], [0.496, 6.897, 21.676], [3.996, 6.898, 21.676], [2.248, 9.743, 23.687], [5.698, 2.543, 12.228], [9.248, 6.939, 23.633], [7.683, 5.228, 19.276], [6.074, 2.133, 15.743], [0.496, 1.645, 21.684], [2.33, 2.841, 20.036], [3.184, 8.052, 13.155], [9.244, 3.058, 22.165], [3.586, 4.227, 19.032], [3.993, 1.646, 21.684], [5.749, 8.309, 22.157], [0.244, 0.414, 18.397], [3.998, 0.393, 23.267], [4.001, 9.425, 21.873], [4.08, 2.339, 18.098], [0.524, 2.058, 19.395], [0.496, 4.172, 21.874], [2.212, 8.191, 19.898], [10.18, 6.968, 15.576], [9.868, 2.02, 12.458], [8.377, 7.154, 14.948], [5.767, 4.762, 16.235], [5.181, 8.654, 13.407], [2.914, 6.433, 15.264], [4.359, 0.721, 16.27], [3.929, 10.088, 14.327], [9.748, 1.337, 15.655], [0.234, 6.707, 17.59], [3.042, 10.154, 12.102], [9.89, 3.316, 14.143], [7.295, 5.973, 13.453], [1.36, 3.715, 13.082], [7.746, 0.93, 16.782], [0.255, 5.048, 15.396], [2.809, 5.744, 13.146], [7.752, 3.248, 17.262]]}, "structure_after_r2SCAN": {"cell_angstrom": [10.5, 10.5, 29.0], "elements": "O O O Si O Si O Si O O O Si Si O Si O Si O O Si O O O Si Si O O O Si Si O Si O Si O Si O Si O Si O O Si O Si O O O O Si O O O O O O O O O O Si O Si O Si O O O O O Si O O O O O Hf O Hf Hf Hf Hf O O O O Hf O O Hf O O Hf O O Hf O O Hf O O O Hf O O O O Hf O Hf Hf O O O Hf O Hf O Hf O Hf O O Hf O O O O O O O O O O Hf Hf O Hf O Hf O O Hf O O Mg O O O Mg O Gd O O O Gd Gd Gd O Gd O Gd O", "tags": "0001011001011100000101101101110001101010100110110100101011000011010100011111211122112121222222122211211121212212221112121112222121121121221221121111111111111111111", "positions_angstrom": [[5.747, 2.725, 7.652], [1.735, 3.892, 5.683], [0.318, 4.396, 7.83], [6.255, 3.088, 9.133], [6.294, 5.914, 7.512], [5.006, 3.968, 11.647], [1.342, 3.73, 10.209], [0.259, 4.372, 6.202], [9.318, 0.576, 5.422], [9.265, 4.999, 12.635], [5.131, 6.697, 5.416], [9.572, 8.69, 11.025], [0.721, 4.926, 9.306], [3.394, 3.999, 11.683], [8.843, 1.992, 6.082], [10.344, 5.91, 5.799], [7.461, 5.685, 8.614], [9.013, 8.357, 6.062], [1.593, 8.544, 7.786], [6.841, 8.045, 10.523], [6.5, 4.325, 5.461], [5.656, 8.808, 9.716], [9.93, 9.936, 11.987], [5.953, 2.95, 6.063], [1.611, 7.868, 9.252], [6.507, 7.905, 12.088], [3.918, 0.04, 8.648], [9.937, 5.475, 10.134], [10.121, 5.956, 11.693], [4.27, 8.957, 8.959], [9.634, 3.344, 5.592], [9.035, 6.769, 6.264], [1.346, 0.962, 8.454], [1.964, 3.144, 11.624], [7.83, 4.026, 14.448], [6.416, 5.857, 5.883], [0.362, 8.437, 10.077], [2.049, 9.017, 6.303], [6.446, 1.677, 9.894], [10.226, 0.905, 8.485], [7.083, 6.531, 9.942], [4.352, 7.884, 7.755], [3.193, 3.701, 6.411], [1.693, 6.26, 9.123], [6.926, 3.735, 15.73], [0.735, 9.336, 5.446], [2.997, 8.511, 9.958], [5.334, 5.221, 12.599], [9.304, 1.963, 7.651], [6.263, 1.241, 11.469], [8.743, 6.346, 7.836], [9.842, 10.011, 7.758], [1.139, 6.335, 11.989], [4.4, 3.028, 5.498], [8.188, 8.922, 10.215], [3.531, 5.275, 6.892], [5.282, 4.016, 10.04], [2.286, 1.58, 11.558], [7.236, 1.981, 5.747], [2.794, 10.474, 6.411], [9.833, 9.723, 6.158], [7.792, 6.409, 5.308], [9.358, 0.942, 11.59], [7.756, 0.868, 11.951], [3.943, 6.858, 6.519], [9.687, 1.007, 9.99], [7.516, 4.09, 8.931], [9.268, 7.356, 11.894], [2.828, 7.73, 5.705], [3.059, 2.506, 7.534], [2.815, 0.906, 7.763], [5.231, 0.027, 11.783], [6.099, 8.488, 19.801], [3.973, 8.362, 16.864], [4.593, 10.361, 18.442], [0.85, 8.792, 15.056], [0.755, 5.946, 22.95], [3.509, 4.729, 16.891], [4.767, 6.45, 16.389], [0.934, 7.252, 19.234], [2.506, 8.611, 21.845], [7.754, 5.947, 22.95], [8.983, 9.548, 16.564], [9.544, 8.083, 19.622], [7.755, 7.199, 21.366], [4.676, 6.342, 18.496], [9.504, 8.61, 21.848], [5.749, 7.549, 14.835], [7.752, 4.475, 21.562], [6.001, 3.36, 21.852], [0.753, 9.726, 21.562], [9.503, 4.799, 23.377], [7.756, 0.695, 22.956], [7.752, 1.949, 21.374], [6.981, 1.541, 18.619], [0.754, 0.694, 22.956], [6.009, 10.048, 23.377], [2.504, 4.797, 23.379], [0.359, 10.471, 16.291], [2.057, 5.651, 18.938], [7.757, 9.728, 21.558], [2.362, 10.521, 16.175], [7.713, 7.368, 19.229], [9.529, 3.189, 19.711], [5.999, 1.991, 23.328], [6.761, 7.572, 17.449], [2.502, 7.239, 23.317], [1.551, 5.28, 16.776], [6.004, 7.242, 23.32], [4.253, 5.947, 22.948], [7.716, 3.551, 18.977], [4.251, 4.474, 21.56], [9.502, 10.046, 23.38], [9.506, 1.989, 23.328], [2.824, 8.722, 15.093], [6.42, 10.194, 15.759], [4.33, 8.386, 18.841], [2.501, 1.987, 23.33], [7.375, 8.451, 15.849], [6.001, 4.801, 23.374], [5.136, 1.502, 19.335], [5.771, 3.598, 19.728], [0.85, 3.571, 17.462], [2.502, 3.357, 21.854], [0.754, 7.198, 21.364], [4.254, 7.2, 21.364], [2.506, 10.045, 23.375], [5.675, 2.589, 12.201], [9.506, 7.24, 23.322], [7.894, 5.496, 18.976], [6.135, 2.327, 15.668], [0.754, 1.947, 21.372], [2.53, 3.172, 19.775], [3.251, 8.099, 13.125], [9.502, 3.359, 21.853], [3.858, 4.429, 18.808], [4.251, 1.948, 21.372], [6.007, 8.611, 21.845], [0.372, 0.752, 18.16], [4.256, 0.694, 22.955], [4.259, 9.727, 21.561], [4.261, 2.483, 17.953], [0.757, 2.432, 19.035], [0.754, 4.474, 21.562], [2.451, 8.475, 19.62], [10.32, 7.165, 15.338], [10.038, 2.088, 12.404], [8.506, 7.245, 14.79], [6.054, 5.032, 16.027], [5.278, 8.802, 13.31], [2.974, 6.587, 15.335], [4.492, 0.8, 16.152], [3.971, 10.198, 14.194], [9.907, 1.458, 15.478], [0.515, 6.999, 17.299], [3.094, 10.189, 12.004], [10.034, 3.427, 14.109], [7.368, 6.046, 13.318], [1.473, 3.768, 13.039], [7.913, 1.092, 16.582], [0.556, 5.332, 15.093], [2.8, 5.782, 13.163], [7.972, 3.457, 17.016]]}, "run_times": ["melt and quench of 2 cells with the learned potential PET-MAD, 64 runs (163 atoms): 2,871 to 4,697 s each on 4 vCPUs (AMD EPYC).", "r²SCAN relaxation in VASP, 126 runs (163 atoms): 988 to 4,144 s each on 16 vCPUs (AMD EPYC, Intel Xeon).", "HSE06 single point in VASP, 4 runs (163 atoms): 1,244 to 1,640 s each on 16 vCPUs (AMD EPYC, Intel Xeon)."]}